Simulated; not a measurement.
{"formula": "YScNi", "space_group": "P2_1/m", "property": "electric field gradients and quadrupole couplings", "method": {"name": "r²SCAN", "program": "our DFT code", "known_error": "In our tests on 74 crystals, 83 quadrupole couplings of various elements lay typically 10% from the measured ones, and within 25% four times in five, though small ones can be far off."}, "notes": ["The gradients are for atoms at rest. Vzz is the tensor's principal value of largest size. A coupling is the size of eQVzz/h, for the isotope's tabulated quadrupole moment Q (Stone, IAEA, INDC(NDS)-0833, 2021). A site's number counts its element's sites in the structure's order."], "caution": "Some of these results are doubtful; see the notes after them.", "values": {"sites": {"Y1": {"Vzz_1e21_V_per_m2": 3.58, "asymmetry": 0.34}, "Y2": {"Vzz_1e21_V_per_m2": 3.14, "asymmetry": 0.07}, "Y3": {"Vzz_1e21_V_per_m2": -3.4, "asymmetry": 0.75}, "Sc1": {"Vzz_1e21_V_per_m2": 0.55, "asymmetry": 0.63, "Vzz_axis": "at 75° to its shortest bond (to Ni)", "isotope": "45Sc", "quadrupole_coupling_size_MHz": 2.94, "highest_NQR_line_MHz": 0.604}, "Sc2": {"Vzz_1e21_V_per_m2": 1.28, "asymmetry": 0.51, "Vzz_axis": "at 20° to its shortest bond (to Ni)", "isotope": "45Sc", "quadrupole_coupling_size_MHz": 6.8, "highest_NQR_line_MHz": 1.42}, "Sc3": {"Vzz_1e21_V_per_m2": 1.78, "asymmetry": 0.08, "Vzz_axis": "along a (towards a neighbouring Ni)", "isotope": "45Sc", "quadrupole_coupling_size_MHz": 9.46, "highest_NQR_line_MHz": 2.03}, "Ni1": {"Vzz_1e21_V_per_m2": 5.84, "asymmetry": 0.19, "isotope": "61Ni", "quadrupole_coupling_size_MHz": 22.9, "highest_NQR_line_MHz": 11.5}, "Ni2": {"Vzz_1e21_V_per_m2": -4.73, "asymmetry": 0.83, "isotope": "61Ni", "quadrupole_coupling_size_MHz": 18.5, "highest_NQR_line_MHz": 10.3}, "Ni3": {"Vzz_1e21_V_per_m2": 4.95, "asymmetry": 0.1, "isotope": "61Ni", "quadrupole_coupling_size_MHz": 19.4, "highest_NQR_line_MHz": 9.71}}}, "structure": {"cell": {"a": 6.738, "b": 4.665, "c": 12.127, "beta": 90.92}, "sites": [["Y", "2e", 0.0081, 0.25, 0.2848], ["Y", "2e", 0.5201, 0.25, 0.383], ["Y", "2e", 0.6162, 0.25, 0.0869], ["Sc", "2e", 0.0364, 0.25, 0.9171], ["Sc", "2e", 0.137, 0.25, 0.5508], ["Sc", "2e", 0.6476, 0.25, 0.7825], ["Ni", "2e", 0.2149, 0.25, 0.1078], ["Ni", "2e", 0.2739, 0.25, 0.757], ["Ni", "2e", 0.7613, 0.25, 0.564]], "relaxed_in": "r²SCAN", "starting_structure": "a calculated one from the Alexandria database"}, "ground_state": {"method": "r²SCAN", "program": "our DFT code", "energy_above_hull_meV_per_atom": 27, "magnetic_order": "none"}, "notes_on_the_results": {"notes": ["The gradient at Ni1, Ni2 and Ni3 is less sure than the known error says. In our repeats of gradients over 0.3 × 10²¹ V/m² that passed our other checks, our DFT code's and VASP's sizes differed by over a quarter at 17 of 48 sites of Ni and 12 of 44 of Ir, against 4% of all others.", "At Y1, Y2, Y3, Ni1, Ni2 and Ni3, a coarser mesh of k-points may change the gradient by up to a quarter, or by 0.04 × 10²¹ V/m² where it is small.", "Where the asymmetry is near 1, Vzz's sign and axis say little."]}, "run_times": {"this_property": ["Our DFT code, r²SCAN single point with electric field gradients, 2 runs (18 atoms): 30 s (224 k-points) and 62 s (504 k-points) on 16 vCPUs (AMD EPYC)."]}}